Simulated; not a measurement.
{"formula": "Fr3CuCl5", "space_group": "I4/mcm", "property": "relaxed structure and formation energy", "method": {"name": "r²SCAN+rVV10", "program": "dft", "known_error": "On compounds with a large volume per atom in our tests, it missed measured formation enthalpies by 0.06 eV per atom and volumes by 1.7% on average."}, "notes": ["A learned potential took the relaxation's first steps, and DFT finished it. No distortion of lower symmetry was looked for, except any that an order of spins or orbitals brings, so the crystal may be unstable against one.", "The values with spin–orbit coupling rest on a further run, with no atom moved and the spins started along c. All the others leave it out.", "The hull is built from a list of measured and predicted phases of these elements, in the same method. Most of those were relaxed by a learned potential and then loosely by DFT, which in a few left the potential's cell as it was.", "A label such as Fr1 counts that element's sites, in the structure's order.", "The formation energy is relative to bcc Fr (a calculated form, as the solid has never been made), fcc Cu and Cl₂ molecules.", "Our list of phases has no other structure of this formula, so none was compared.", "Nearly all the compounds of Fr from which the hull is built are copies of like elements' compounds, so a missing competing phase is likelier than usual.", "r²SCAN binds monovalent Cu in halides too weakly against divalent Cu and the metal, by 0.3 to 0.5 eV for each Cu atom in our tests against measurement. So it makes the real CuCl, CuBr and CuI unstable, and halides with less Cu too stable.", "Francium has no stable isotope, so this crystal is radioactive.", "Without a U, the gap in r²SCAN+rVV10 of a compound with moments on an open d shell can be several times too narrow.", "r²SCAN+rVV10 can choose the wrong magnetic order, or give one to a crystal that really has none."], "caution": "Some of these results are doubtful; see the notes after them.", "structure": {"cell": {"a": 9.461, "c": 13.731}, "sites": [["Fr", "4a", 0, 0, 0.25], ["Fr", "8h", 0.161, 0.661, 0], ["Cu", "4b", 0, 0.5, 0.25], ["Cl", "4c", 0, 0, 0], ["Cl", "16l", 0.1449, 0.6449, 0.3307]], "relaxed_in": "r²SCAN+rVV10", "before_relaxation": {"source": "a guess, made by putting other elements into another crystal's structure, with its cell estimated from like compounds, by learned potentials and a fit to DFT's volumes", "space_group": "I4/mcm", "cell": {"a": 9.307, "c": 14.771}, "sites": [["Fr", "4a", 0, 0, 0.25], ["Fr", "8h", 0.1618, 0.6618, 0], ["Cu", "4b", 0, 0.5, 0.25], ["Cl", "4c", 0, 0, 0], ["Cl", "16l", 0.1397, 0.6397, 0.3419]]}}, "values": {"formation_energy_eV_per_atom": -1.793, "energy_above_hull_meV_per_atom": 24, "band_gap_eV": 0.6, "gap_is_direct": false, "least_direct_gap_eV": 0.64, "density_g_per_cm3": 4.92, "volume_Å3_per_atom": 34.14, "magnetic_order": "ferromagnetic", "kind_of_order_is_decided_in_this_method": false, "net_moment_μB_per_formula_unit": 1.0, "formation_energy_with_spin_orbit_eV_per_atom": -1.794, "band_gap_with_spin_orbit_eV": 0.56, "dimensions_of_bonding": 3, "is_polar": false, "nearest_neighbours_Å": {"Cu–Cl": 2.23, "Fr–Cl": 3.43}, "neighbours": {"Fr1": "10 Cl (2 at 3.43 and 8 at 3.79 Å)", "Fr2": "8 Cl (2 at 3.49, 2 at 3.55 and 4 at 3.72 Å)", "Cu": "4 Cl at 2.23 Å [CuCl₄ tetrahedron, angles 104 to 121°]", "Cl1": "6 Fr (2 at 3.43 and 4 at 3.55 Å)", "Cl2": "1 Cu at 2.23 Å and 5 Fr (1 at 3.49, 2 at 3.72 and 2 at 3.79 Å)"}, "lowest_mixture_of_other_formulas": [{"formula": "Fr2CuCl4", "space_group": "Cmce", "share_of_atoms": 0.778, "formation_energy_eV_per_atom": -1.689, "structure_is_by_analogy": true}, {"formula": "FrCl", "space_group": "Pm-3m", "share_of_atoms": 0.222, "formation_energy_eV_per_atom": -2.266, "structure_is_by_analogy": true}], "energy_above_that_mixture_meV_per_atom": 24}, "notes_on_the_results": {"notes": ["The lowest orders that were compared lie within 1 meV per magnetic atom of each other, so in this method the crystal would order only below about 10 K, if at all, unless other pairs of spins couple more strongly.", "The relaxed crystal is itself among the listed phases, one built by analogy with a form of Cs₃CuCl₅.", "The magnetic order is undecided, since the lowest states are too close to rank with confidence.", "The gap depends on the order: in r²SCAN+rVV10 and on the same k-points, another state, with opposed spins and no net moment, has a gap that is 0.10 eV wider.", "The band gap is indirect, from Γ to the zone-boundary point k = (0, 0, 1). Both edges of the gap belong to the minority spin. The least direct gap within one spin lies at the zone-boundary point k = (0, 0, 1). Here k is in the reciprocal axes of the conventional cell."]}, "run_times": {"relaxation_and_ground_state": ["The learned potential PET-MAD, first guess at the structure, which DFT may not use (18 atoms): 12 s on 4 vCPUs (AMD EPYC).", "r²SCAN+rVV10 single point, 4 runs (18 atoms): from 72 s (3×3×3 k-mesh, light settings) to 3.9 min (16 k-points, spin-polarised) on 4 vCPUs (Intel Xeon), summing to 9.8 min.", "r²SCAN+rVV10 single point, 17 runs (spin-polarised): from 47 s (18 atoms, 54 k-points, light settings) to 7.6 min (36 atoms, 72 k-points) on 16 vCPUs (Intel Xeon), summing to 41 min.", "r²SCAN+rVV10 relaxation, 3 runs (spin-polarised): from 5.2 min (36 atoms, 32 k-points, 2 steps) to 13 min (36 atoms, 16 k-points, 7 steps) on 16 vCPUs (Intel Xeon), summing to 25 min.", "r²SCAN+rVV10 single point with band energies, 3 runs (18 atoms, spin-polarised): from 79 s (75 k-points, bands at 6 k-points) to 2.6 min (75 k-points, bands at 42 k-points) on 16 vCPUs (Intel Xeon), summing to 5.2 min.", "r²SCAN+rVV10+SOC single point with band energies (18 atoms, 3×3×3 k-mesh, bands at 11 k-points): 9.4 min on 16 vCPUs (Intel Xeon).", "Together these used 22 vCPU-hours."]}}